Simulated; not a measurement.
{"formula": "BaZnBe2F8", "space_group": "C2/m", "property": "orbital make-up of the electronic states", "method": {"name": "r²SCAN, with Löwdin's projections of the states", "program": "our DFT code", "known_error": "In our tests on 61 crystals, our DFT code and VASP agreed within 0.05 eV on a centre and 1 point on a share nine times in ten, but another choice of orbitals often changes a share by 10 to 60% of itself, and typically moves a centre by 0.1 eV, or by 0.3 for an early metal's d and 0.7 for a metal's p."}, "notes": ["Our DFT code projects the states on free atoms' orbitals, made orthogonal by Löwdin's method, and our own script averages over energy, so counts and shares are approximate.", "A shell's centre is the mean energy of the middle 80% of its filled states, over all its element's atoms, and its marks are the means around their 10% and 90% points. Its count includes its share of the bonds, so a formally empty shell has one too.", "What a shell has below the lowest energy that is counted, as in the 2s bands of N, O and F, is left out, so its count can be short.", "In our tests against measurement (in arXiv:1505.05245 and arXiv:2007.11150), r²SCAN put the d states of Zn and Cd 1.6 to 3.2 eV too high.", "Energies are from the valence-band top, and states are counted down to −12 eV, or −17 for Ba 5p and Zn 3d. A shell may have gaps between its marks, so its centre is a mean and needn't be a level. Weight in a distant band can pull a mark far out, and the centre too.", "The shares of the highest filled and the lowest empty state are means over any states that are degenerate with them. Those within 0.3 eV can differ, since a flatter band nearby can outweigh that state.", "The empty d shell of Ba is projected on for the shares, and not for the counts.", "The d shell of Ba is wide enough to take in part of the neighbours' states, so its weight in the filled states can be too high.", "These states are calculated without spin–orbit coupling, which would split Ba 5p.", "The remaining notes are on the crystal's structure and ground state.", "The gap of a halide in r²SCAN is typically 25 to 35% too narrow, by our tests."], "caution": "Some of these results are doubtful; see the notes after them.", "values": {"filled_shells": {"Ba 5p": {"electrons_per_atom": 5.9, "centre_eV": -9.34, "lower_mark_eV": -9.4, "upper_mark_eV": -8.3}, "Zn 3d": {"electrons_per_atom": 10.0, "centre_eV": -2.29, "lower_mark_eV": -4.2, "upper_mark_eV": -0.3}, "F 2p": {"electrons_per_atom": 5.7, "centre_eV": -2.34, "lower_mark_eV": -4.4, "upper_mark_eV": -0.9}}, "shares_within_0.3_eV_of_the_valence_band_top_percent": {"F 2p": 54, "Zn 3d": 44, "the rest": 2}, "shares_within_0.3_eV_of_the_conduction_band_bottom_percent": {"Ba 5d": 4, "F 2p": 3, "the rest": 93}, "shares_of_the_highest_filled_state_percent": {"F 2p": 55, "Zn 3d": 43, "the rest": 2}, "shares_of_the_lowest_empty_state_percent": {"Ba 5d": 3, "F 2p": 2, "the rest": 95}}, "structure": {"cell": {"a": 8.045, "b": 5.289, "c": 7.637, "beta": 95.6}, "sites": [["Ba", "2a", 0, 0, 0], ["Zn", "2c", 0, 0, 0.5], ["Be", "4i", 0.3761, 0, 0.7107], ["F", "4i", 0.2405, 0, 0.5588], ["F", "4i", 0.3153, 0, 0.8998], ["F", "8j", 0.0138, 0.2587, 0.2992]], "relaxed_in": "r²SCAN", "starting_structure": "a calculated one from the Alexandria database"}, "ground_state": {"method": "r²SCAN", "program": "our DFT code", "energy_above_hull_meV_per_atom": 36, "magnetic_order": "none"}, "notes_on_the_results": {"notes": ["The highest energy at which Ba 5p holds most of the states is −9.25 eV, and the next band begins 3.90 eV above that.", "The rest of the states lies in shells that aren't named, such as most elements' outer s, or in no orbital, as between the atoms. At the conduction-band bottom it is so large that the named shells are a poor description. Most metals' empty p shells aren't projected on, so their neighbours' counts and shares take in part of that weight."]}, "run_times": {"this_property": ["Our DFT code, r²SCAN single point with density of states, 2 runs (12 atoms, 144 k-points, 1,352-point k-mesh for the density of states): 27 s each on 16 vCPUs (Intel Xeon).", "Of these, the runs added for the analysis of the shells (methods run: r²SCAN) used 7.2 vCPU-minutes.", "Of these, the runs added for the analysis of the band edges (methods run: r²SCAN) used 7.2 vCPU-minutes.", "A calculation may also rest on runs that weren't added for it."]}}